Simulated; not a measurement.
{"series": "Selective deposition: MoOCl₄ [tetrachlorooxomolybdenum], after each inhibitor, on two surfaces. The first is bare TiN(100), and the second is amorphous Al₂O₃ with 7.2 OH per nm²", "what_changes": "the inhibitor", "about": "These values are gathered from the members' own records, and the series may have further members that aren't given here. A pair of members is compared in the methods that have both. The methods disagree on it if two put it in opposite orders, each by more than any stated margin, and it's otherwise too close to tell if one is within that margin. Signs are counted likewise. A percentage is null where the mean size is within the margin. Agreement between methods doesn't show that they're right.", "quantities": [{"quantity": "the inhibitor's binding energy on the first clean surface less that on the second, in eV, which is negative where the first binds it more strongly", "methods_and_checks": ["Plane-wave PAW DFT, on periodic slabs. Learned potentials quenched any glass and proposed the poses and paths, and r²SCAN+rVV10 refined the lowest, so it gives the structures, bond lengths and charges. The other functionals' energies are single points on those structures, with hybrids only where the slab has a gap. A lower pose or path may exist, and only a few sorts of first reaction were searched. This method's transition states missed our check against measurements: r²SCAN+rVV10 put 18 of 19, mostly of small molecules on silicon and metals, lower against the gas than experiments do, and was off by 0.38 eV on average (76% of their mean size, or 3.7 decades in a rate at 250 °C), and rev-vdW-DF2 by 0.30 eV (59%). A second check judged r²SCAN+rVV10's mean errors by pass marks that we fixed beforehand. Its measurements are mostly of small molecules, and its desorptions mostly of weakly bound ones, near 200 K. The 55 free-energy barriers to desorption from metals were 22% off, mostly too high, which passes, but is no better than guessing one value for all (rev-vdW-DF2 was 30% off, mostly too low, and misses). Without Au and Ag r²SCAN+rVV10's error is 32%, which would miss. The 31 on bare oxides and graphite were 18% off, which passes (rev-vdW-DF2 was 29% off, and misses). The 20 prefactors of desorption were 1.5 decades off, mostly too high, which only just passes, but is no better than guessing one value for all. The 16 free-energy barriers to a first reaction on metals were 26% off, mostly too low, which misses (rev-vdW-DF2 was 26% off, mostly too low, and misses). The 14 free-energy barriers to a layer's decomposition on metals were 51% off, mostly too high, which misses, and is no better than guessing one value for all (rev-vdW-DF2 was 50% off, and misses). The worst was four times too high, in a perfect layer that left its fragments no free site, and 3 more layers gave no value. The 10 chances that a precursor reacts at a collision were 4.2 decades off, too high in 8, which misses, and is no better than guessing one value for all (rev-vdW-DF2 was 4.0 decades off, too high in 8, and misses). About half of those references are our estimates from the dose that saturates a face, whereas the calculation is for its best site. The 12 chances that H₂ or CH₄ reacts at a collision with a metal were 1.6 decades off, too high in 12, which passes (rev-vdW-DF2 was 1.0 decades off, too high in 10, and passes). The 43 full layers' densities were 27% off, which misses. On metals the outcome was right for 42 of 43 molecules that react on heating, and 18 of 27 that leave whole, which misses. Another 5 of its slowest cases hadn't ended. No rate was checked for a precursor of Mo, Ru or Hf, on a native oxide, or for any precursor on a layer. These are calculated steps on ideal slabs, and no forecast of whether or where a film grows, even where the methods agree. A rule that we built on such steps called 22 of 50 published cases of selective deposition rightly (44%), where always saying “no selectivity” gets 25."], "members": [{"member": "AcOH [acetic acid]", "note": "Its binding on TiN(100) has these doubts. The program warned of the electronic state or energy of the bound molecule (density in vacuum). Its binding on Al₂O₃ has these doubts. One of the face's protons moved to, or well towards, another atom under the bound molecule. The binding includes that, and no barrier to it was searched for.", "r²SCAN+rVV10": 0.29, "rev-vdW-DF2": 0.28, "optB88-vdW": 0.3}, {"member": "BuPO₃H₂ [butylphosphonic acid]", "note": "Its binding on TiN(100) has these doubts. The bound molecule's P has become five-fold, by a covalent bond to the face's N. The binding includes that addition, and no barrier to it was searched for.", "r²SCAN+rVV10": 0.81, "rev-vdW-DF2": 0.93, "optB88-vdW": 1.03}, {"member": "EtOH [ethanol]", "r²SCAN+rVV10": 0.28, "rev-vdW-DF2": 0.26, "optB88-vdW": 0.31}, {"member": "Hacac [acetylacetone (enol)]", "r²SCAN+rVV10": -0.75, "rev-vdW-DF2": -0.43, "optB88-vdW": -0.42}, {"member": "SiMe₂(NMe₂)₂ [bis(dimethylamino)dimethylsilane]", "r²SCAN+rVV10": -0.02, "rev-vdW-DF2": 0.09, "optB88-vdW": 0.17}, {"member": "SiMe₃(NMe₂) [(dimethylamino)trimethylsilane]", "r²SCAN+rVV10": -0.03, "rev-vdW-DF2": 0.06, "optB88-vdW": 0.11}, {"member": "aniline", "r²SCAN+rVV10": 0.1, "rev-vdW-DF2": 0.16, "optB88-vdW": 0.21}, {"member": "hexyne [3-hexyne]", "note": "Its binding on Al₂O₃ has these doubts. One of the face's protons moved to, or well towards, another atom under the bound molecule. The binding includes that, and no barrier to it was searched for.", "r²SCAN+rVV10": -0.3, "rev-vdW-DF2": -0.05, "optB88-vdW": -0.05}, {"member": "pyridine", "note": "Its binding on Al₂O₃ has these doubts. One of the face's protons moved to, or well towards, another atom under the bound molecule. The binding includes that, and no barrier to it was searched for.", "r²SCAN+rVV10": 0.13, "rev-vdW-DF2": 0.4, "optB88-vdW": 0.41}]}]}